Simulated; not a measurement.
{"formula": "Ta6Rh5Pt", "space_group": "Immm", "property": "Bader charges", "method": {"name": "r²SCAN, with Bader's analysis of the density", "program": "our DFT code", "known_error": "In our tests on over 100 crystals, our DFT code's and VASP's mean charges of an element differed by 0.01 e in the median, and by about 0.3 e at most, in perchlorates, where our DFT code's match a calculation with all the electrons."}, "notes": ["Sites are numbered by element in the order of the structure's list, and are given only where an element's atoms differ by 0.05 e or more.", "A Bader charge is not an oxidation state: in a salt it's usually smaller, and in an alloy it also counts how the atoms share the space.", "Our own script averages the atoms' charges, and gives any maximum of the density on a bond between two like atoms of a non-metal or metalloid to those atoms.", "Electrons between the atoms, as in an electride, count as an atom's unless the density has a maximum there.", "The values leave out spin–orbit coupling."], "values": {"mean_charges_e": {"Ta": 1.09, "Rh": -1.03, "Pt": -1.42}, "charges_of_unlike_sites_e": {"Rh1": -1.09, "Rh2": -1.07, "Rh3": -0.96}, "mean_basin_volumes_Å3": {"Ta": 13.7, "Rh": 17.3, "Pt": 19.5}}, "structure": {"cell": {"a": 4.018, "b": 7.767, "c": 12.061}, "sites": [["Ta", "4g", 0, 0.2448, 0], ["Ta", "8l", 0, 0.2528, 0.3327], ["Rh", "2b", 0, 0.5, 0.5], ["Rh", "4i", 0, 0, 0.1679], ["Rh", "4j", 0.5, 0, 0.3349], ["Pt", "2c", 0.5, 0.5, 0]], "relaxed_in": "r²SCAN", "starting_structure": "a calculated one from the Alexandria database"}, "ground_state": {"method": "r²SCAN", "program": "our DFT code", "energy_above_hull_meV_per_atom": 14, "magnetic_order": "none"}, "run_times": {"this_property": ["Our DFT code, r²SCAN single point with Bader charges (12 atoms, 540 k-points): 17 s on 16 vCPUs (AMD EPYC)."]}}